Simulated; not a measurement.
{"title": "H₂O breaking the Si–O back bond of (*O)₂SiF₂, on α-quartz SiO₂(0001) with 9.7 F per nm²", "sort": "cleavage of a back bond", "process": "chemical etching, by neutral molecules or atoms in a vacuum, with no ions, light or solvent", "equation": "(*O)₂SiF₂ + H₂O(g) → (*O)SiF₂(OH) + *OH", "notation": "A star marks an atom that is bound to the rest of the solid, a dot a dangling bond, and (g) one molecule or atom in the gas.", "surface": "α-quartz SiO₂(0001) with 9.7 F per nm².", "molecules": ["H₂O, water"], "series": [{"series": "A molecule breaks one of a surface atom's bonds (the proton's relay: none; the surface: α-quartz SiO₂(0001) with 9.7 F per nm²; the site: 1; the bond: to *O (a back bond); the atom's end groups: F₂; the atom's bonds to the solid: 2)", "what_changes": "the etchant", "here": "H₂O"}, {"series": "A molecule breaks one of a surface atom's bonds (the etchant: H₂O; the proton's relay: none; the atom's end groups: F₂; the atom's bonds to the solid: 2; the kind of bond: one to the solid)", "what_changes": "the surface and its site", "here": "α-quartz SiO₂(0001) with 9.7 F per nm²; site 1; (*O)₂SiF₂; bond to *O (a back bond)"}, {"series": "A molecule breaks one of a surface atom's bonds (the etchant: H₂O; the proton's relay: none; the surface: α-quartz SiO₂(0001) with 9.7 F per nm²; the site: 1; the atom's end groups at first: F₂; the kind of bond: one to the solid; the earlier steps' gas: HF)", "what_changes": "the number of earlier steps on that atom", "here": "0, (*O)₂SiF₂, bond to *O (a back bond)"}], "method": {"slab": "The slab was cut from the bulk crystal, with five planes of Si. Its lowest layers are held at the bulk's places, and their cut bonds are capped with OH. Its top was annealed with the learned potential PET-MAD-S 1.6, and r²SCAN+rVV10 then chose among several forms. For this record DFT relaxed all but the 56 held atoms of the slab's 133 (Si₃₅H₁₄O₇₀F₁₄), in a periodic cell of 12.88 by 12.88 Å at 120° (1.44 nm²) that is 25 Å high. The cell's sides and the held atoms' places were set beforehand, with our DFT code, another plane-wave PAW code.", "dft": "Plane-wave PAW DFT in VASP 6.6.1, with a cutoff of 500 eV, the Γ point alone, Gaussian smearing of 0.01 eV and a dipole correction. Each gas is one molecule in a box, at the same cutoff. The PAW datasets are VASP's F_GW_new, H_GW, O_GW_new and Si, whose projectors are applied in real space on slabs. Structures were converged on r²SCAN+rVV10's own forces, to 0.03 eV/Å unless a doubt says otherwise, by our optimiser, in which a learned potential only chooses the next point. Each energy is then a single point from a fresh start, with its total moment held at a whole number. Where a closed shell on a slab had orbitals that polarise easily, or a narrow gap, a start with opposed moments was tried too, and a triplet if that won, if the gap was narrow or, in r²SCAN+rVV10, if one atom had filled and empty levels close together. A molecule with a small gap was tried at other total moments. Other methods began from r²SCAN+rVV10's moments, and on a slab kept an open shell's total. The lowest state is given, and that search can miss a lower one. The values in HSE06-D3(BJ), rev-vdW-DF2 and RPBE are such single points on r²SCAN+rVV10's structures, and not those methods' own minima or saddles. RPBE has no dispersion term, so can put a state that dispersion binds, as it does a large adsorbed molecule, far too high. Short launches in RPBE start each run, seed its spins, and print the charges of r²SCAN+rVV10's orbitals, which they then hold still. Their energies and forces, of which VASP can warn, aren't used. HSE06's exact exchange is on VASP's coarser grid (PRECFOCK = Fast), which by an estimate puts about 1% of such cases off by 0.02 to 0.05 eV, or over 10% of a small value.", "search": "Paths were searched with the potential PET-MAD (PET-MAD-S 1.6, learned from r²SCAN without spin), with D3(BJ) added. From 2 choices of reacting atoms it relaxed 112 poses with the bonds half made, tried to climb from 16 of them to saddles, and drove the bonds from 10 other starts, and found 25 paths, repeats included. 6 of the lowest paths were then tried in DFT. The record gives one that runs downhill from the gas if there is one, and otherwise the lowest, preferring those without side reactions. Each saddle has a negative curvature in DFT, and was followed down on both sides. A lower path, or another reaction altogether, may exist. Any barrier between the gas and the path's start wasn't searched for in DFT. Beside those counts, a second search from 34 new starts, with another learned potential, offered DFT two further paths. The lowest product was also sought by a second search, from new starts.", "clusters": "A value “on a cluster” is the slab's in HSE06-D3(BJ), plus the named method's less HSE06-D3(BJ)'s on H6F2O3Si2, which is cut from each structure around the reacting atoms, with H on its 4 cut bonds. A gas is its own cluster. Those runs are PySCF's, all-electron and scalar-relativistic (X2C), with density fitting and no counterpoise correction. The functionals are in x2c-TZVPPall with added diffuse functions, and the VV10 and rVV10 terms are evaluated on densities that were converged without them. CCSD(T) is on restricted Hartree–Fock orbitals in x2c-TZVPPall, with a frozen core, and without the empty natural orbitals that MP2 and HSE06 hardly fill. MP2 adds those orbitals and the step to x2c-QZVPPall with diffuse functions, without extrapolating. Whatever the cluster leaves out, such as most of a molecule's binding by dispersion, stays the hybrid's. As a test of the cut, the change from r²SCAN+rVV10 to HSE06-D3(BJ) in the barrier differs by 0.01 eV between cluster and slab, or 1% of that value. In six steps of deposition, ωB97M-V's values on a cluster lay a mean 0.07 eV (6%) from its values on the whole slab in our DFT code, mostly binding more, and 0.19 eV (25%) for one adsorption.", "zero_point_terms": "They are harmonic, from the vibrations of 9 atoms at and around the reacting bonds, with all the others held. DFT's are from central differences of 0.03 Å, which soften the turning of an X–H, so that a free H₂'s or HF's reads up to about 200i cm⁻¹. "}, "known_errors": ["Where 17 saddles from the same search were set against experiments, mostly for small molecules on silicon and metals, r²SCAN+rVV10's energy from the gas was off by 0.38 eV on average (70% of their mean size), and too low in 16. Against seven measured activation energies of eliminations from silanes, halodisilanes and germanes in the gas, r²SCAN+rVV10 with zero-point terms was off by 0.18 eV on average (8%), and missed our mark on the changes between like reactions (0.28 eV off, or about 100% of their mean size). On those molecules ωB97M-V (7%) and CCSD(T) (5%) met our marks. The highest step of one atom's removal didn't predict the measured activation energies of eight whole etches of Si and SiO₂, and missed our mark. Three of those, all by halogens or their atoms, had a stage for which no path to a stable product was found, and the other five were off by 0.8 eV on average (about 80%). These checks, and any counts of repeated searches, are from calculations in our DFT code, another code. The quickest 26 of 28 steps that were searched afresh in both codes had the same sort of outcome, though in one a search found only a part of the path. Their r²SCAN+rVV10 barriers and other energies differed by a mean 0.018 eV (under 2%), and by at most 0.05 eV but for two reaction energies (0.13 and 0.28 eV), whose searches probably found different products. The other 2 weren't compared.", "In a random 44 steps with a whole barrier, a harder search from another seed moved that by a mean 0.04 eV (3%), and lowered no highest saddle by over 0.05 eV, but in two it found only a barrier 0.3 or 0.5 eV (5 or 48%) higher. Of eight with a partial or stray path, it lowered one by 1.05 eV (75% of those barriers' mean). Of 11 with no barrier, it gave a saddle in one. ", "Energies are electronic ones, extrapolated to no smearing, with no zero-point, thermal or entropy terms and no spin–orbit coupling. They hold for this slab and coverage, and the slab's size wasn't varied for this case."], "doubts": ["Some of these results are doubtful; see the notes after them."], "reacting_bonds": {"mechanism_searched": "The reacting Si atom gains OH, and the O atom from which it parts gains H.", "site_and_mechanism": "directly", "bonds_to_form": ["Si85–O134", "O77–H135"], "bonds_to_break": ["O134–H135", "Si85–O77"]}, "outcome": "One saddle was found on the path.", "values": [{"quantity": "barrier", "definition": "The energy of the saddle less that of the adsorbed complex. The path itself starts 0.54 eV above the latter, and no barrier between those two was calculated.", "eV": {"r²SCAN+rVV10": 1.12, "CCSD(T) on a cluster": 1.35, "HSE06-D3(BJ)": 1.17, "rev-vdW-DF2": 1.06, "RPBE": 1.32, "ωB97M-V on a cluster": 1.25}, "agreement": "The slab's 3 methods with dispersion span 0.11 eV, or 10% of r²SCAN+rVV10's value.", "zero_point_term_to_add_eV": {"r²SCAN+rVV10": -0.06}}, {"quantity": "saddle's energy from the gas", "definition": "The energy of the saddle less that of the reactants apart. It's negative where the saddle lies below the gas's level.", "eV": {"r²SCAN+rVV10": 0.76, "CCSD(T) on a cluster": 1.07, "HSE06-D3(BJ)": 0.9, "rev-vdW-DF2": 0.78, "RPBE": 1.34, "ωB97M-V on a cluster": 0.93}, "agreement": "The slab's 3 methods with dispersion agree on the sign, and span 0.14 eV, or 18% of r²SCAN+rVV10's value. RPBE, without dispersion, has the same sign as r²SCAN+rVV10.", "zero_point_term_to_add_eV": {"r²SCAN+rVV10": 0.01}}, {"quantity": "reverse barrier", "definition": "The energy of the saddle less that of the path's end.", "eV": {"r²SCAN+rVV10": 0.98, "CCSD(T) on a cluster": 1.12, "HSE06-D3(BJ)": 1.01, "rev-vdW-DF2": 0.93, "RPBE": 1.15, "ωB97M-V on a cluster": 1.04}, "agreement": "The slab's 3 methods with dispersion span 0.08 eV, or 8% of r²SCAN+rVV10's value.", "zero_point_term_to_add_eV": {"r²SCAN+rVV10": -0.09}}, {"quantity": "adsorption energy", "definition": "The energy of the adsorbed complex less that of the reactants apart. It's negative where the gas binds, before it reacts. Only places near the reacting sites were searched.", "eV": {"r²SCAN+rVV10": -0.36, "CCSD(T) on a cluster": -0.28, "HSE06-D3(BJ)": -0.28, "rev-vdW-DF2": -0.28, "RPBE": 0.02, "ωB97M-V on a cluster": -0.32}, "agreement": "The slab's 3 methods with dispersion agree on the sign, and span 0.08 eV, or 22% of r²SCAN+rVV10's value.", "zero_point_term_to_add_eV": {"r²SCAN+rVV10": 0.07}}, {"quantity": "reaction energy", "definition": "The energy of the path's end less that of the reactants apart. It's negative where the step releases energy. The product is the minimum in which this path ends, and may not be the lowest.", "eV": {"r²SCAN+rVV10": -0.22, "CCSD(T) on a cluster": -0.05, "HSE06-D3(BJ)": -0.11, "rev-vdW-DF2": -0.15, "RPBE": 0.19, "ωB97M-V on a cluster": -0.11}, "agreement": "The slab's 3 methods with dispersion agree on the sign, and span 0.11 eV, or 50% of r²SCAN+rVV10's value. RPBE, without dispersion, has the opposite sign to r²SCAN+rVV10.", "zero_point_term_to_add_eV": {"r²SCAN+rVV10": 0.09}}], "rate_constants": {"about": "log₁₀ of rates in s⁻¹ over one saddle at one site, by harmonic transition-state theory. Each takes its method's energies, and r²SCAN+rVV10's quantum vibrations of the atoms that the zero-point terms cover, with those under 50 cm⁻¹ raised to that. The spread is that of the methods with dispersion. It isn't the whole error, since tunnelling, other paths, anharmonic motion and the other atoms' entropy are left out. None is given where a barrier is too low for the theory, or from a molecule that the method binds by under 3kT. They haven't been checked against measurements, and aren't rates of growth or etching.", "tables": [{"of": "From the gas over the saddle. It's for a free site and an ideal gas at 1 Torr, and holds while adsorbed molecules mostly desorb again. None is given where they would mostly fill the site.", "rates": [{"celsius": 25, "log10_per_second": {"r²SCAN+rVV10": -10.6, "CCSD(T) on a cluster": -15.8, "HSE06-D3(BJ)": -12.9, "rev-vdW-DF2": -10.9, "RPBE": -20.4, "ωB97M-V on a cluster": -13.5}, "spread_in_decades": 5.2}, {"celsius": 250, "log10_per_second": {"r²SCAN+rVV10": -5.3, "CCSD(T) on a cluster": -8.2, "HSE06-D3(BJ)": -6.6, "rev-vdW-DF2": -5.4, "RPBE": -10.8, "ωB97M-V on a cluster": -6.9}, "spread_in_decades": 2.9}, {"celsius": 600, "log10_per_second": {"r²SCAN+rVV10": -2.3, "CCSD(T) on a cluster": -4.1, "HSE06-D3(BJ)": -3.1, "rev-vdW-DF2": -2.4, "RPBE": -5.6, "ωB97M-V on a cluster": -3.3}, "spread_in_decades": 1.8}]}, {"of": "From the adsorbed complex over the saddle. The molecule can desorb instead, so this doesn't rank gases by how readily they react.", "rates": [{"celsius": 25, "log10_per_second": {"r²SCAN+rVV10": -6.1, "CCSD(T) on a cluster": -10.0, "HSE06-D3(BJ)": -7.1, "rev-vdW-DF2": -5.1, "RPBE": null, "ωB97M-V on a cluster": -8.4}, "spread_in_decades": 4.9}, {"celsius": 250, "log10_per_second": {"r²SCAN+rVV10": 1.3, "CCSD(T) on a cluster": -1.0, "HSE06-D3(BJ)": 0.7, "rev-vdW-DF2": 1.8, "RPBE": null, "ωB97M-V on a cluster": 0.0}, "spread_in_decades": 2.8}, {"celsius": 600, "log10_per_second": {"r²SCAN+rVV10": 5.2, "CCSD(T) on a cluster": null, "HSE06-D3(BJ)": null, "rev-vdW-DF2": null, "RPBE": null, "ωB97M-V on a cluster": 4.4}}]}, {"of": "Backwards from the path's end over the saddle.", "rates": [{"celsius": 25, "log10_per_second": {"r²SCAN+rVV10": -2.8, "CCSD(T) on a cluster": -5.2, "HSE06-D3(BJ)": -3.3, "rev-vdW-DF2": -1.9, "RPBE": -5.6, "ωB97M-V on a cluster": -3.9}, "spread_in_decades": 3.3}, {"celsius": 250, "log10_per_second": {"r²SCAN+rVV10": 3.7, "CCSD(T) on a cluster": 2.3, "HSE06-D3(BJ)": 3.4, "rev-vdW-DF2": 4.2, "RPBE": 2.1, "ωB97M-V on a cluster": 3.1}, "spread_in_decades": 1.9}, {"celsius": 600, "log10_per_second": {"r²SCAN+rVV10": 7.1, "CCSD(T) on a cluster": 6.3, "HSE06-D3(BJ)": 7.0, "rev-vdW-DF2": 7.4, "RPBE": 6.2, "ωB97M-V on a cluster": 6.7}, "spread_in_decades": 1.1}]}]}, "notes": ["A separate search over sites and conformers found no product of this equation alone that lies more than 0.05 eV below this path's."], "states": {"about": "All of these are r²SCAN+rVV10's, unless a key names another method. An atom's number is its place in the cell, and a bonded neighbour is any atom within about 1.3 times the sum of the covalent radii, which at a saddle can be a mere contact. Energies count from the surface before the step, with any arriving gas far away. An imaginary wavenumber is from DFT's curvature along a direction that the optimiser's model gave, so its size is roughly a lower limit. Stiff vibrations are the harmonic ones above 1300 cm⁻¹, of the atoms around the reacting bonds alone. A slab's gap and edges are those of the whole thin slab at its k-points, surface states and underside included, so they aren't the material's own. Where a molecule has no bound empty level, its LUMO is a state of its box. The dipole is the whole cell's, and is positive where its positive end is on top. Bader's charges are from VASP's smooth valence density, in basins that critic2 found, and in tests lay up to 0.23 e from those of our DFT code (about 6% of Si's, and 10% of H's). ", "in_order": [{"state": "the surface before the step", "is": "a minimum", "lengths_Å": {"Si85–O77": 1.61}, "bonded_neighbours_Å": {"O77": "Si85 1.61, Si70 1.61", "Si85": "F120 1.56, F133 1.57, O78 1.60, O77 1.61"}, "bader_charges_e": {"O77": -1.62, "Si85": 3.27}, "gap_eV": {"r²SCAN+rVV10": 6.57, "HSE06-D3(BJ)": 7.75}, "band_edges_from_the_vacuum_eV": {"r²SCAN+rVV10": {"highest_filled": -9.36, "lowest_empty": -2.79}, "HSE06-D3(BJ)": {"highest_filled": -10.33, "lowest_empty": -2.58}}, "dipole_e_Å": -0.83, "angles_deg": {"Si85–O77–Si70": 139}}, {"state": "the arriving gas", "is": "a molecule of H₂O", "lengths_Å": {"O134–H135": 0.96}, "stiff_vibrations_per_cm": [1629, 3778, 3882], "bonded_neighbours_Å": {"O134": "H135 0.96, H136 0.96", "H135": "O134 0.96"}, "bader_charges_e": {"O134": -1.25, "H135": 0.62}, "homo_lumo_gap_eV": {"r²SCAN+rVV10": 7.19, "HSE06-D3(BJ)": 7.95}}, {"state": "the adsorbed complex", "is": "a minimum off the path, the lowest that was found with the gas whole, which may lie at another site", "energy_eV": -0.36, "lengths_Å": {"O134–H135": 0.96, "O134–Si85": 2.77, "H135–F122": 1.97}, "stiff_vibrations_per_cm": [1633, 3758, 3861], "bonded_neighbours_Å": {"Si85": "F120 1.57, F133 1.58, O78 1.60, O77 1.63", "F122": "Si87 1.57", "O134": "H136 0.96, H135 0.96", "H135": "O134 0.96"}, "bader_charges_e": {"Si85": 3.28, "F122": -0.83, "O134": -1.28, "H135": 0.66, "sum over the atoms from the gas": 0.02}, "gap_eV": {"r²SCAN+rVV10": 5.66, "HSE06-D3(BJ)": 6.91}, "dipole_e_Å": -0.51}, {"state": "the path's start", "is": "a minimum", "energy_eV": 0.18, "lengths_Å": {"Si85–O134": 1.89, "O77–H135": 2.31, "O134–H135": 0.98, "Si85–O77": 1.7}}, {"state": "the saddle", "is": "a saddle", "energy_eV": 0.76, "lengths_Å": {"Si85–O134": 1.74, "O77–H135": 1.29, "O134–H135": 1.15, "Si85–O77": 2.0}, "angles_deg": {"H135–O134–Si85": 86, "O77–Si85–O134": 72, "O134–H135–O77": 129, "Si85–O77–H135": 72}, "imaginary_wavenumber_per_cm": 872, "stiff_vibrations_per_cm": [2002, 3725], "bonded_neighbours_Å": {"O77": "Si70 1.61, Si85 2.00", "Si85": "F133 1.59, F120 1.60, O78 1.61, O134 1.74, O77 2.00", "O134": "H136 0.97, H135 1.15, Si85 1.74", "H135": "O134 1.15"}, "bader_charges_e": {"O77": -1.54, "Si85": 3.27, "O134": -1.41, "H135": 0.67, "sum over the atoms from the gas": -0.04}, "gap_eV": {"r²SCAN+rVV10": 6.54, "HSE06-D3(BJ)": 7.71}, "dipole_e_Å": -0.68}, {"state": "the path's end", "is": "a minimum", "energy_eV": -0.22, "lengths_Å": {"Si85–O134": 1.62, "O77–H135": 0.98, "O134–H135": 1.79, "Si85–O77": 3.08}, "stiff_vibrations_per_cm": [3507, 3796], "bonded_neighbours_Å": {"O77": "H135 0.98, Si70 1.60", "Si85": "F120 1.57, F133 1.57, O78 1.60, O134 1.62", "O134": "H136 0.96, Si85 1.62", "H135": "O77 0.98"}, "bader_charges_e": {"O77": -1.5, "Si85": 3.27, "O134": -1.46, "H135": 0.69, "sum over the atoms from the gas": -0.08}, "gap_eV": {"r²SCAN+rVV10": 6.51, "HSE06-D3(BJ)": 7.68}, "dipole_e_Å": -0.59}]}, "structures": {"about": "Positions in Å of the reacting groups and the atoms that hold them, with the vacuum along +z. The minima and saddles are r²SCAN+rVV10's. The slab is periodic in its plane, so two bonded atoms may be printed a cell apart.", "the path's start": "Si70 -5.96 8.97 12.52; O77 -5.03 10.11 13.15; O78 -2.74 11.07 13.70; Si85 -3.88 10.15 14.40; F120 -3.36 10.19 15.93; F133 -3.56 8.57 14.28; O134 -5.20 11.27 15.17; H135 -5.78 11.78 14.57; H136 -4.87 11.83 15.89", "the saddle": "Si70 -5.98 8.98 12.52; O77 -5.08 10.16 13.15; O78 -2.70 11.00 13.60; Si85 -3.68 10.18 14.58; F120 -2.88 10.35 15.96; F133 -3.64 8.60 14.48; O134 -5.10 11.00 15.19; H135 -5.53 10.87 14.14; H136 -4.97 11.88 15.58", "the path's end": "Si70 -6.02 8.99 12.46; O77 -5.09 10.19 12.96; O78 -2.49 11.16 13.74; Si85 -2.96 10.57 15.15; F120 -2.03 11.13 16.28; F133 -2.86 9.00 15.10; O134 -4.52 10.91 15.49; H135 -5.18 10.49 13.88; H136 -4.71 11.82 15.71"}, "notes_on_the_results": {"doubts": ["Its highest filled level lies at its back.", "The path's start lies 0.54 eV above the adsorbed complex. No path up to it was converged, so a higher saddle may lie there."]}, "run_times": ["search for the lowest product with the learned potential PET-MAD and D3(BJ) (136 atoms): 548 s on 16 vCPUs (AMD EPYC).", "search for the step's paths with the learned potential PET-MAD and D3(BJ) (136 atoms): 4,081 s on 16 vCPUs (AMD EPYC).", "starts for a second search with the learned potential PET-MAD and D3(BJ) (136 atoms): 399 s on 8 vCPUs (AMD EPYC).", "searches for saddles and their ends with a learned potential, and not DFT (136 atoms): 65 s on one shared H100.", "single points on a second search's paths with the learned potential PET-MAD and D3(BJ) (136 atoms): 101 s on 4 vCPUs (AMD EPYC).", "first guesses at the step's saddles with the learned potential PET-MAD and D3(BJ) (136 atoms): 574 s on 16 vCPUs (AMD EPYC).", "relaxations with a learned potential, and not DFT (136 atoms): 72 s on one shared H100.", "checks of the proposed structures with the learned potential PET-MAD and D3(BJ) (136 atoms): 18 s on 8 vCPUs (AMD EPYC).", "single points of a molecule or a capped cluster in HSE06-D3(BJ), ωB97M-V, r²SCAN+rVV10, in a triple-zeta basis, in PySCF, 5 runs (3 to 13 atoms): 12 to 90 s each on 8 vCPUs (AMD EPYC).", "CCSD(T) of a molecule or a capped cluster in a triple-zeta basis, with MP2 in a quadruple-zeta one, in PySCF, 2 runs (3 to 10 atoms): 6 to 141 s each on 8 vCPUs (AMD EPYC).", "CCSD(T) of a molecule or a capped cluster in a triple-zeta basis, with MP2 in a quadruple-zeta one, in PySCF, 3 runs (13 atoms): 178 to 225 s each on 16 vCPUs (AMD EPYC, Intel Xeon)."]}